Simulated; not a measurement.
{"formula": "Ba2RuCuN", "space_group": "P4/mmm", "property": "optical response and colour of a metal", "method": {"name": "r²SCAN+rVV10", "program": "dft", "known_error": "In our tests on 21 metals, its reflectance near 633 nm missed the measured one by 4 percentage points in the median, but by 19 to 28 in copper, TiN and AuAl₂, and in an earlier test by 38 in VN."}, "notes": ["The spectrum is that of independent particles, without local fields or spin–orbit coupling. The free electrons' damping isn't calculated, but taken as 0.1 eV. The transitions between bands are smeared by 0.1 eV, and their lifetimes, which would smooth peaks and dips, are left out.", "A reflectance is a flat surface's at normal incidence, and the colour is that of its mirror reflection in daylight. They and ε are means over polarisations. The film is free-standing and has that mean ε, and the sunlight is AM1.5G. The sphere is far smaller than the wavelength, and a value for a range is a mean over photon energy.", "r²SCAN+rVV10 puts the filled d bands of Cu too high, so any transitions from them begin too low, in a true metal by some tenths of an eV.", "The lowest plasmon is taken as the first energy at which ε₁ rises through zero with an ε₂ under 2, or under 5 if that zero is sharp. The strongest peak of energy loss can lie far higher."], "structure": {"cell": {"a": 5.673, "c": 3.773}, "sites": [["Ba", "2e", 0, 0.5, 0.5], ["Ru", "1a", 0, 0, 0], ["Cu", "1c", 0.5, 0.5, 0], ["N", "1b", 0, 0, 0.5]], "relaxed_in": "r²SCAN+rVV10", "starting_structure": "a calculated one from the Alexandria database"}, "values": {"unscreened_plasma_energy_of_free_electrons_eV": 4.1, "least_unscreened_plasma_energy_over_polarisations_eV": 2.48, "polarisation_of_plasmon_and_onset": "along c", "lowest_plasmon_eV": 7.64, "interband_onset_eV": 0.61, "reflectance_percent": {"450 nm": 46, "550 nm": 48, "633 nm": 51, "650 nm": 52}, "permittivity_at_633_nm": {"ε1": -2.9, "ε2": 12}, "interband_ε2": {"0.5 eV": 1.1, "0.75 eV": 9.5, "1 eV": 17, "1.25 eV": 20, "1.5 eV": 22, "2 eV": 11, "3 eV": 7.0, "5 eV": 3.3}, "plasmonic_quality_−ε1/ε2_at_633_nm": 0.25, "colour_CIELAB": {"L*": 75, "a*": 0, "b*": 2, "C*": 2}, "sunlight_absorbed_by_an_opaque_piece_percent": 47, "daylight_through_a_10_nm_film_percent": 38, "width_of_hyperbolic_range_eV": 0.27, "absorption_of_a_small_sphere_in_water_um2_per_um3": {"400 to 700 nm": 27, "700 to 1350 nm": 6.3}, "mean_interband_ε2_from_800_to_2500_nm": 15}, "ground_state": {"method": "r²SCAN+rVV10", "program": "dft", "energy_above_hull_meV_per_atom": 133, "magnetic_order": "none"}, "notes_on_the_results": {"notes": ["The free electrons' plasma energy is 4.10 eV (2.5 across c and 6.2 along c). The plasmon is given for light polarised along c, where the crystal conducts best. That polarisation's ε₁ first rises through zero at 5.19 eV, but with an ε₂ of 3.0 that is too damped to count as a plasmon. With such a loss a zero counts only if its width is under a fifth of its energy, and this one's width is 1.32 eV. The lowest zero that is sharp, or has little loss, is the plasmon at 7.64 eV. By axis, the lowest plasmons are: none under 8 eV (a zero at 0.51 eV is too damped) across c and 7.64 eV (a zero at 5.19 eV is too damped) along c.", "Up to 8 eV, the mean ε₂ of the transitions between bands has local peaks of 22 at 1.4 eV and 3.6 at 6.0 eV. For light polarised along c, the ε₂ of the transitions between bands first reaches 1 at 0.61 eV. A clear window, in which it stays under 1 just above the plasmon, is looked for only where the plasmon lies under 5 eV.", "At 633 nm, by axis, ε is −0.58 + 11i across c and −7.6 + 12i along c. Depending on the polarisation, it reflects 45% across c and 61% along c, a contrast of 16 points.", "Between 0.5 and 5 eV, a small sphere of it in water absorbs with its most prominent peak at 4.99 eV, where its cross-section for each volume is 97 μm² per μm³ and ε is −1.1 + 3.5i for the polarisation that absorbs most. The sphere's plasmon needs ε₁ near −3.5 and a small ε₂.", "From 0.56 eV to 0.83 eV the crystal is hyperbolic: ε₁ is negative for one polarisation and positive for another, and in both larger in size than ε₂. The loss matters least at 0.64 eV, where ε is 14 + 6.9i across c and −72 + 15i along c. Its lower end is set by the positive ε₁, and just beyond it ε is 4.6 + 5.5i across c. Its upper end is set by the positive ε₁, and just beyond it ε is 19 + 20i across c."]}, "run_times": {"this_property": ["r²SCAN+rVV10 single point with independent-particle optics (5 atoms, 504 k-points, 252-point k-mesh for the optics, 83 bands, k·p interpolation between the k-points): 27 s on 4 vCPUs (AMD EPYC)."]}}